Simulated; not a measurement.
{"formula": "CuInS2", "space_group": "I-42d", "property": "a first look at the phonon spectrum and its stability", "method": {"name": "harmonic phonons in a learned potential, starting from the crystal as relaxed in r²SCAN", "program": "the learned potential PET-OMat", "settings": {"potential": "PET-OMat"}, "run_in": "PET-OMat", "by_quantity": ["standard entropy: PET-OMat, harmonic, on a structure that the potential relaxed and DFT didn't, at 298 K", "heat capacity: PET-OMat, harmonic, at constant volume, on a structure that the potential relaxed and DFT didn't, at 298 K", "highest phonon at Γ without LO–TO splitting: PET-OMat, harmonic, on a structure that the potential relaxed and DFT didn't"], "in_general": "The potential, and not DFT, relaxes the crystal. Force constants come from moving each atom in a supercell. A potential has no electric fields or spins, so the LO–TO splitting is missing. In PET-MAD, 14 of 217 non-magnetic crystals known at room temperature have imaginary modes, and nine in ten of the stable ones' entropies lie within 8% of measured ones (CRC Handbook; Robie and Hemingway, 1995). The potential gives the forces, and no DFT is run. Our own scripts relax the crystal, and find the force constants and frequencies at the calculated wavevectors. phonopy interpolates, and the scripts sum over its modes."}, "notes": ["Dispersion: every mode's frequency in cm⁻¹ along three lines from Γ, in the reciprocal axes of the conventional cell, up to the wave that doubles the primitive cell. A point with * is interpolated."], "structure": {"cell": {"a": 5.521, "c": 11.132}, "sites": [["Cu", "4a", 0, 0, 0], ["In", "4b", 0, 0, 0.5], ["S", "8d", 0.2217, 0.25, 0.125]], "relaxed_in": "r²SCAN", "starting_structure": "a measured one from the Crystallography Open Database"}, "values": {"has_no_imaginary_phonon_by_a_learned_potential": true, "lowest_optical_phonon_at_Γ_(negative_if_imaginary)_by_a_learned_potential_in_cm⁻¹": 67, "highest_phonon_at_Γ_without_the_LO_shift_by_a_learned_potential_in_cm⁻¹": 302, "lowest_phonon_among_the_waves_that_double_the_cell_(negative_if_imaginary)_by_a_learned_potential_in_cm⁻¹": 49, "most_imaginary_phonon_(negative_or_0_if_there_is_none)_by_a_learned_potential_in_cm⁻¹": 0, "top_of_the_phonon_spectrum_by_a_learned_potential_in_cm⁻¹": 313, "mean_phonon_frequency_by_a_learned_potential_in_cm⁻¹": 180, "ratio_of_the_lowest_phonon_gap's_upper_edge_to_its_lower_(1_if_there_is_no_gap)_by_a_learned_potential": 1.5, "zero-point_energy_by_a_learned_potential_in_meV_per_atom": 33.4, "vibrational_entropy_at_298_K_by_a_learned_potential_in_J/(K·mol_of_atoms)": 34.5, "harmonic_heat_capacity_at_298_K_by_a_learned_potential_in_J/(K·mol_of_atoms)": 23.1}, "notes_on_the_results": {"notes": ["Harmonic phonons in the learned potential PET-OMat, which learned PBE, from moving each atom in a supercell at least 15 Å across. The potential itself relaxed the crystal, to 21.72 Å³ per atom, and every value here is for that structure, which DFT didn't relax. The potential has no electric fields, so a polar insulator's LO–TO splitting is missing, and the top of its spectrum may be too low.", "Stability: no mode is imaginary at the wavevectors that were calculated, and the interpolation finds none between them, though it can miss a weak instability to a uniform strain.", "At Γ the optical modes are at 67 (×2), 75, 81 (×2), 88, 134 (×2), 150, 224, 231 (×2), 268, 270, 276 (×2), 293 (×2), 295, 301 and 302 cm⁻¹. The whole spectrum's top is 313 cm⁻¹.", "On the zone's boundary, where a wave doubles the cell, the lowest mode at each point is 49 cm⁻¹ at q = (1/2, 1/2, 0), 54 cm⁻¹ at q = (1/2, 0, 1/2) and 55 cm⁻¹ at q = (0, 0, 1). The softest has 62% of its kinetic energy on In, 19% on S and 19% on Cu. In moves furthest. Here q is in the reciprocal axes of the conventional cell.", "Branches, with each element's share of their kinetic energy: 12 from 0 to 150 cm⁻¹ (46% Cu, 42% In, 13% S); 12 from 224 to 313 cm⁻¹ (87% S). The gap between them is 74 cm⁻¹ wide, and the frequency of its upper edge is 1.50 times that of its lower edge.", "The mean frequency is 180 cm⁻¹. By element it is 104 for Cu, 117 for In and 249 for S. At 298 K the root-mean-square displacement along one axis, averaged over all directions, is 0.142 Å for Cu, 0.113 Å for In and 0.109 Å for S.", "The zero-point energy is 33.4 meV per atom, and the vibrational free energy, with it, is −23 meV per atom at 298 K, −160 at 600 K and −400 at 1000 K. At 298 K the entropy is 34.5 and the heat capacity at constant volume 23.1 J/(K·mol of atoms), which is 92% of 3R. These leave out anharmonicity, thermal expansion and any part of the electrons or spins.", "Along (ζ, 0, 0), ζ = 0: 0 (×3), 67 (×2), 75, 81 (×2), 88, 134 (×2), 150, 224, 231 (×2), 268, 270, 276 (×2), 293 (×2), 295, 301, 302; ζ = 1/4*: 33, 38, 61, 67, 69, 72, 81, 82, 86, 132, 134, 146, 229, 235, 237, 262, 266, 275, 284, 287, 291, 304, 307, 307; ζ = 1/2: 53, 56, 59, 61, 74, 79, 80, 86, 109, 126, 130, 139, 235, 242, 243, 254, 262, 273, 280, 284, 303, 305, 309, 310; ζ = 3/4*: 52, 59, 60, 65, 67, 72, 74, 79, 117, 118, 134, 140, 236, 241, 249, 250, 265, 278, 281, 285, 299, 300, 306, 308; ζ = 1: 55 (×2), 62 (×2), 64 (×2), 74 (×2), 111 (×2), 140 (×2), 237 (×2), 249 (×2), 279 (×2), 288 (×2), 290 (×2), 308 (×2).", "Along (ζ, ζ, 0), ζ = 0: as above; ζ = 1/8*: 18, 26, 48, 67, 70, 71, 80, 82, 87, 134 (×2), 147, 226, 233, 235, 264, 267, 277, 284, 286, 290, 298, 306, 306; ζ = 1/4: 34, 52, 62, 65, 67, 79, 80, 84, 86, 133, 133, 142, 232, 235, 240, 258, 265, 275, 282, 286, 295, 301, 310, 311; ζ = 3/8*: 46, 52, 56, 63, 64, 65, 77, 82, 111, 133, 134, 135, 234, 236, 241, 251, 269, 270, 281, 283, 301, 301, 306, 307; ζ = 1/2: 49 (×2), 54 (×2), 60 (×2), 81 (×2), 125 (×2), 135 (×2), 234 (×2), 244 (×2), 271 (×2), 284 (×2), 297 (×2), 305 (×2).", "Along (0, 0, ζ), ζ = 0: as above; ζ = 1/4*: 20 (×2), 32, 66 (×2), 75, 78 (×2), 86, 135 (×2), 147, 230, 232 (×2), 267, 273, 276 (×2), 292, 292 (×2), 304, 304; ζ = 1/2: 38 (×2), 61, 65 (×2), 73 (×2), 74, 82, 137 (×2), 140, 234 (×2), 240, 264, 277 (×2), 279, 289, 290 (×2), 306, 311; ζ = 3/4*: 50 (×2), 62 (×2), 68 (×2), 72, 77, 88, 129, 139 (×2), 236 (×2), 244, 256, 278 (×2), 286, 289 (×2), 289, 306, 312; ζ = 1: 55 (×2), 62 (×2), 64 (×2), 74 (×2), 111 (×2), 140 (×2), 237 (×2), 249 (×2), 279 (×2), 288 (×2), 290 (×2), 308 (×2)."]}, "run_times": {"this_calculation": ["The learned potential PET-OMat, relaxation, and finite-displacement phonons in a supercell (256 atoms, 48 displacements): 45 s on 4 vCPUs (AMD EPYC).", "phonopy, phonon spectrum and thermal properties from given force constants (8 atoms): 2 s on 4 vCPUs (Intel Xeon).", "phonopy, phonon dispersion from given force constants (8 atoms): 2 s on 4 vCPUs (Intel Xeon).", "Together these used 3.3 vCPU-minutes."]}}